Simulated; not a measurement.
{"formula": "Tl2Sr3I8", "space_group": "C2/m", "property": "spin–orbit splittings at the band edges", "method": {"name": "r²SCAN with spin–orbit coupling", "program": "dft", "known_error": "In our tests on 11 semiconductors with no atom heavier than tellurium, r²SCAN's split-off energies were typically 5% under the measured ones (in Carrier and Wei, arXiv:cond-mat/0403409), while its gaps are usually too narrow, and its spin splittings have had only one test against measurement (Sakano et al., arXiv:1205.3005)."}, "notes": ["The bands, and so the gap, were made self-consistent with spin–orbit coupling, with no atom moved.", "The crystal has an inversion, which with time reversal keeps every level twofold, so no band's spins are split.", "Coordinates of k are in the reciprocal axes of the conventional cell.", "The remaining notes are on the crystal's structure and ground state.", "Without spin–orbit coupling, the gap in r²SCAN+rVV10 of a halide of Tl or Pb is typically about 10% too narrow.", "With spin–orbit coupling a gap in r²SCAN+rVV10 is usually too narrow, so it needn't be nearer the real one than the gap without."], "values": {"r²SCAN_gap_without_the_coupling_eV": 4.02, "r²SCAN_gap_with_the_coupling_eV": 3.45, "valence_top_at": "near k = (0, 0.67, 0)", "conduction_bottom_at": "zone-boundary point k = (1, 0, 0)", "valence_spin_splitting_meV": 0, "valence_spin_splitting_coefficient_α_eV_Å": 0, "conduction_spin_splitting_meV": 0, "conduction_spin_splitting_coefficient_α_eV_Å": 0}, "structure": {"cell": {"a": 17.141, "b": 9.405, "c": 8.138, "beta": 108.31}, "sites": [["Tl", "4i", 0.2606, 0, 0.8394], ["Sr", "2a", 0, 0, 0], ["Sr", "4h", 0, 0.2598, 0.5], ["I", "4i", 0.112, 0, 0.4103], ["I", "4i", 0.379, 0, 0.5659], ["I", "8j", 0.1146, 0.2414, 0.9053]], "relaxed_in": "r²SCAN+rVV10", "starting_structure": "a calculated one from the Alexandria database"}, "ground_state": {"method": "r²SCAN+rVV10", "program": "dft", "energy_above_hull_meV_per_atom": 56, "magnetic_order": "none"}, "notes_on_the_results": {"notes": ["Without the coupling, the conduction edge at the zone-boundary point k = (1, 0, 0) has three levels within 427 meV. With it, the second pair of levels there lies 424 meV higher than the first, and the third 742 meV higher. The closest fit to one threefold level has a split-off energy of 497 meV. That doesn't count as a value, since levels so far apart may be unrelated, and fit by chance.", "Without the coupling, the valence edge isn't a threefold level that lies clear of the other bands, so it gets no split-off energy."]}, "run_times": {"this_property": ["r²SCAN single point (13 atoms, 24 k-points): 23 s on 4 vCPUs (Intel Xeon).", "r²SCAN single point (13 atoms, 72 k-points): 11 s on 16 vCPUs (Intel Xeon).", "r²SCAN single point with band energies, 2 runs (13 atoms, 24 k-points): 25 s (bands at 45 k-points) and 34 s (bands at 60 k-points) on 16 vCPUs (Intel Xeon).", "r²SCAN single point with band energies (13 atoms, 24 k-points, bands at 15 k-points): 40 s on 4 vCPUs (Intel Xeon).", "r²SCAN+SOC single point with band energies (13 atoms, 24 k-points, with a search for the band edges over many further k-points): 43 s on 16 vCPUs (Intel Xeon).", "Together these used 34 vCPU-minutes."]}}